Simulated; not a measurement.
{"formula": "KCdZnCl5", "space_group": "C2/c", "property": "effective masses", "method": {"name": "r²SCAN+rVV10 without spin–orbit coupling or phonons, as the bare bands' conductivity masses, averaged over each edge's carriers at 300 K", "program": "The DFT code and BoltzTraP2 26.3.1", "known_error": "We have no test on bands as narrow as its holes', whose masses depend strongly on the functional, and whose real carriers often hop as small polarons, while in our tests the electrons' masses of 12 semiconductors were 8% off HSE06's."}, "notes": ["A carrier's mass is the harmonic mean over directions.", "The distance to the next band is the least at one k-point, among the states within 0.1 eV of the edge.", "Coordinates of k are in the reciprocal axes of the conventional cell.", "The remaining notes are on the crystal's structure and ground state.", "The gap of a halide in r²SCAN+rVV10 is typically 25 to 35% too narrow, by our tests."], "structure": {"cell": {"a": 8.601, "b": 11.586, "c": 9.144, "beta": 112.27}, "sites": [["K", "4e", 0, 0.3518, 0.25], ["Cd", "4a", 0, 0, 0], ["Zn", "4e", 0, 0.6852, 0.25], ["Cl", "4e", 0, 0.0875, 0.25], ["Cl", "8f", 0.1237, 0.2068, 0.6192], ["Cl", "8f", 0.1805, 0.4286, 0.9443]], "relaxed_in": "r²SCAN+rVV10", "starting_structure": "a calculated one from the Alexandria database"}, "values": {"electron_mass_mₑ": 0.47, "electron_masses_by_direction_mₑ": {"at 9° from c": 0.44, "along b": 0.46, "at 9° from the normal to the bc plane": 0.51}, "electron_density_of_states_mass_mₑ": 0.46, "effective_density_of_conduction_states_at_300_K_per_cm3": 7.8e+18, "conduction_bottom_at": "Γ", "distance_to_the_next_conduction_band_eV": 1.57, "hole_mass_mₑ": 4.0, "hole_masses_by_direction_mₑ": {"at 3° from c": 1.5, "along b": 19, "at 3° from the normal to the bc plane": 21}, "hole_density_of_states_mass_mₑ": 8.4, "effective_density_of_valence_states_at_300_K_per_cm3": 6.1e+20, "valence_top_at": "zone-boundary point k = (0.5, 0.5, 0)", "distance_to_the_next_valence_band_eV": 0.06}, "ground_state": {"method": "r²SCAN+rVV10", "program": "dft", "energy_above_hull_meV_per_atom": 13, "magnetic_order": "none"}, "run_times": {"this_property": ["r²SCAN+rVV10 single point with band energies, 5 runs (16 atoms, 24 k-points): from 9 s (bands at 44 k-points) to 80 s (bands at 263 k-points) on 16 vCPUs, summing to 3.1 min.", "r²SCAN+rVV10 single point with band energies (16 atoms, 24 k-points, bands at 5 k-points): 16 s on 4 vCPUs (Intel Xeon).", "BoltzTraP2, band interpolation and Boltzmann transport (16 atoms, 9 bands, 562 irreducible k-points): 17 s on 4 vCPUs (Intel Xeon).", "Together these used 52 vCPU-minutes."]}}